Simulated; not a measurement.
{"formula": "CoBO3", "space_group": "R-3c", "property": "point defect", "of": {"defect": "interstitial H"}, "method": {"name": "r²SCAN supercell at one k-point, searched from several starting structures in PBEsol, corrected for its size, and set against HSE06's band edges", "program": "VASP 6.6.1, with our DFT code for the band edges and the permittivity, and pydefect 0.10.1 for the correction"}, "notes": ["Charges from +1 to −1 were calculated, in a supercell of 110 atoms whose images lie 9.5 Å apart. There, at one mean-value k-point, away from Γ, VASP relaxed eight defect structures with PBEsol, and then, with r²SCAN, the best at each charge that the defect held. A relaxation stops, often at its first step in the second functional, once it is predicted to gain under 4 meV more in the first or 8 meV in the second, and that gain is counted. One that runs out of steps may have up to 50 meV left. The size correction (after Kumagai and Oba) uses a static permittivity of 8.8.", "This method has missed carriers that trap themselves on low-spin Co in its oxides, so it may miss one on Co here, and a level near a band edge may in truth be deeper.", "The remaining notes are on the crystal's structure and ground state.", "The gap in r²SCAN is typically 20 to 30% too narrow, by our tests."], "caution": "Some of these results are doubtful; see the notes after them.", "values": {"host_band_gap_eV": 3.27, "stable_charges": [1, 0], "transition_levels": [{"charges": "+1/0", "above_valence_band_eV": null, "below_conduction_band_eV": null}], "formation_energy_with_fermi_level_at_valence_band_top_eV": {"+1": -0.17, "0": null}, "formation_energy_with_fermi_level_in_mid_gap_eV": 1.47, "growth_for_these_energies": {"chemical_potentials_from_elements_at_0_K_eV": {"H": -1.29}, "in_equilibrium_with": ["the phases into which the crystal would decompose, in its place", "solid B₂O₃ from the Materials Project", "solid Co₂O₃ (structure by analogy)", "solid Co₃O₄ from the Materials Project", "solid HBO₂ from the Materials Project"]}, "unpaired_electrons": {"+1": 0, "0": 1}}, "structure": {"cell": {"a": 4.448, "c": 13.652}, "sites": [["Co", "6b", 0, 0, 0], ["B", "6a", 0, 0, 0.25], ["O", "18e", 0.3086, 0, 0.25]], "relaxed_in": "r²SCAN", "starting_structure": "a calculated one from the Open Quantum Materials Database"}, "ground_state": {"method": "r²SCAN", "program": "our DFT code", "energy_above_hull_meV_per_atom": 42, "magnetic_order": "none"}, "notes_on_the_results": {"notes": ["Aligned by the mean electrostatic potential, HSE06's valence-band top lies 1.38 eV below r²SCAN's, and its conduction-band bottom 0.75 eV above r²SCAN's, whose gap is 1.14 eV with the supercell's settings. Unless it is said below, a deep level stays put while those edges move, so its depth changes by that edge's shift.", "At a charge of 0 the electron has a wide orbital made of the band's own states, so that electron's energy is counted from the conduction-band bottom, and moves with it from r²SCAN to HSE06.", "At a charge of +1, it has 2 O at 1.12 to 1.31 Å. At a charge of 0, with one unpaired electron and 38% of the atoms' spin on two Co, it has 2 O at 1.12 to 1.31 Å.", "By these energies the crystal can't form from O₂ at 1000 K and 1 bar (−1.10 eV for O), so, of the growths that its competing phases allow, the one that needs the least of that gas is taken, whether or not it is the best. These energies put the crystal 42 meV per atom above its competing phases of other formulas, so it is taken as level with them, which narrows the chemical potentials' range or fixes them. From H₂ gas at 1000 K and 1 bar, whatever else that would form, H⁺ costs −0.74 eV with the Fermi level at the valence-band top.", "The following capture's numbers are only for information, and aren't settled, since the energy of one of its two charges isn't. At a charge of 0 the defect can capture a hole from the valence-band top, which frees 2.95 eV. The atoms then move, by 0.3 amu^½ Å in mass-weighted distance, and give 0.10 eV to phonons, so the emission peaks at 2.85 eV. Of that relaxation, 0.06 eV is the correction for the cell's size, mostly for the ions' polarisation beyond it. The motion and its forces are only those within the cell. They relax too little within the cell for the phonons' energy to be told from noise, but by a classical estimate the band is 0.17 eV wide at half its height at 300 K. As it came, that energy is 88 meV, for a Huang–Rhys factor of 1.1, which is only for information. The two states' parabolas cross 21.0 eV up, which is the classical barrier to capture without light. Any error in HSE06's gap passes into these energies.", "At a charge of 0 no state was found that holds the electron tightly, but it may well trap itself on Co, so that charge's energy and levels aren't settled.", "These numbers aren't settled, and are only for information. With the Fermi level at the valence-band top, the formation energy came out at 2.78 eV at a charge of 0. Counted from the valence-band top, the runs put the level (+1/0) at 2.95 eV.", "Steam and hydrogen's other gaseous compounds are counted only as solids at 0 K, so in a crystal that hydrogen reduces easily the true formation energy is higher. With the Fermi level less than 0.17 eV above the valence-band top its energy is below zero, so it would form until it had pushed the Fermi level back.", "Only its likeliest places were calculated, so a lower one may have been missed. Only the nearest neighbours are listed, so longer bonds may be left out. The host's Co may turn high-spin beside a defect, which wasn't sought, so lower states may have been missed. HSE06 may make the gap of a non-magnetic compound of Co far too wide, as it does pyrite's by over 1 eV, so levels may lie nearer one edge or both than is given. The edges' error also passes into the formation energies of charged states, and of those with a shallow or localised carrier."], "on_the_method": {"known_error": "This sort of defect wasn't checked systematically, but donors' levels deeper than 0.1 eV were 0.4 eV from measured ones on average, and anion vacancies' 0.6 eV; formation energies were 0.5 eV off for Schottky and Frenkel pairs, nearly all in halides, and a like calculation of neutral oxygen vacancies was 0.8 eV off."}}, "run_times": {"this_property": ["Our DFT code, r²SCAN single point (10 atoms, 100 k-points): 5 s on 4 vCPUs (Intel Xeon).", "Our DFT code, HSE06 single point with band energies (10 atoms, 200 k-points, bands at 2 k-points): 50 s on 16 vCPUs (Intel Xeon).", "Our DFT code, r²SCAN single point with band energies (10 atoms, 245 k-points, bands at 4 k-points): 5 s on 4 vCPUs (Intel Xeon).", "Our DFT code, r²SCAN DFPT Γ-point phonons, permittivity and Born charges with their ground state (10 atoms, 320 k-points, further k-points of its own for the field's response): 26 s on 16 vCPUs (Intel Xeon).", "pydefect, finite-size charge corrections, 13 runs: 2 to 4 s each on 4 vCPUs (AMD EPYC), summing to 39 s.", "Its runs, timed or not, include those on the perfect crystal, and any on an element, but not those behind its hull of competing phases."]}}